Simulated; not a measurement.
{"material": "amorphous In₅₁Zn₄₉ oxide", "nominal_atomic_percent": {"In": 22.62, "O": 55.65, "Zn": 21.73}, "how_its_cells_were_made": "The learned potential PET-MAD-S 1.6 cooled 6 melts of about 97 atoms (starting temperature 2900 to 3500 K) at 63 to 210 K/ps, with its pressure corrected to DFT's, to 45% of their starting temperature, and then to 300 K in a few ps. VASP, in r²SCAN+rVV10 without spin, then relaxed each glass's atoms and volume at 0 K. Springs kept the hot anions from pairing. So fast a quench leaves more disorder than a real glass has, and the composition may really crystallise or unmix.", "cell": "Number 4 of 6. One cell's values scatter about the glass's.", "atoms_in_the_cell": {"In": 22, "O": 54, "Zn": 21}, "structure": {"method": "A learned potential's quench, last relaxed in r²SCAN+rVV10 by our DFT code.", "cubic_cell_side_angstrom": 10.805, "positions_angstrom": {"In": [[7.11, 9.02, 10.3], [1.97, 0.45, 10.34], [10.12, 0.06, 7.93], [3.81, 1.96, 1.74], [9.47, 5.54, 0.58], [3.36, 2.32, 5.15], [5.5, 10.22, 6.28], [3.11, 10.27, 3.73], [0.24, 7.46, 2.95], [0.72, 3.05, 7.54], [8.22, 2.81, 9.34], [4.96, 0.54, 9.23], [1.74, 6.36, 9.93], [9.99, 8.52, 10.24], [0.08, 10.57, 4.44], [3.04, 5.29, 7.2], [5.92, 7.21, 3.57], [4.81, 9.29, 1.39], [6.46, 2.08, 3.93], [6.13, 5.34, 6.38], [2.84, 7.54, 4.85], [2.44, 10.58, 7.11]], "O": [[5.87, 2.56, 1.88], [8.74, 9.66, 0.75], [2.98, 3.39, 3.09], [8.66, 1.96, 0.38], [5.1, 5.65, 2.4], [5.1, 7.91, 10.64], [1.94, 0.71, 5.07], [9.52, 8.86, 3.83], [1.68, 2.12, 0.75], [5.85, 9.57, 8.31], [8.28, 3.04, 4.25], [7.42, 0.36, 3.09], [7.08, 8.99, 5.56], [10.28, 4.18, 6.33], [3.64, 9.31, 5.83], [10.67, 0.77, 2.57], [0.14, 7.15, 0.89], [5.95, 4.89, 10.5], [1.86, 6.13, 3.55], [3.31, 6.78, 8.64], [8.67, 9.48, 8.67], [9.57, 0.62, 5.78], [4.22, 1.07, 7.0], [1.35, 1.22, 8.25], [4.15, 8.42, 3.27], [0.11, 4.32, 1.56], [8.24, 7.23, 10.39], [0.58, 9.59, 6.81], [2.84, 5.26, 0.48], [7.22, 6.14, 4.74], [6.39, 6.85, 7.89], [5.23, 3.47, 5.04], [0.28, 7.32, 8.99], [9.58, 2.08, 8.0], [8.92, 4.78, 9.47], [6.61, 8.43, 2.08], [1.58, 6.59, 6.26], [9.99, 6.08, 4.11], [6.34, 2.08, 8.87], [7.57, 3.95, 7.14], [3.94, 2.2, 10.32], [6.72, 1.09, 5.85], [2.13, 3.74, 6.03], [1.65, 4.42, 8.84], [4.76, 4.18, 7.65], [4.44, 1.05, 3.75], [0.1, 10.45, 10.12], [4.35, 6.11, 5.35], [1.44, 8.97, 3.84], [8.03, 5.27, 1.96], [5.98, 10.68, 0.22], [3.22, 10.14, 9.15], [3.21, 10.67, 1.51], [9.2, 7.1, 6.86]], "Zn": [[2.34, 3.48, 10.36], [8.87, 2.64, 6.04], [0.08, 2.52, 1.98], [8.57, 4.81, 3.74], [5.9, 2.54, 6.95], [9.84, 0.44, 0.82], [7.15, 1.14, 1.25], [8.75, 7.42, 5.0], [6.45, 4.37, 1.54], [7.69, 8.31, 7.4], [4.2, 4.75, 3.85], [0.67, 5.21, 5.12], [0.25, 7.72, 7.12], [8.16, 9.41, 2.57], [4.73, 7.98, 8.66], [1.89, 4.79, 2.17], [9.11, 5.26, 7.46], [4.63, 6.14, 0.52], [7.17, 5.94, 9.43], [5.07, 3.57, 9.45], [8.02, 10.63, 4.96]]}}, "density": {"method": "The volume that VASP's r²SCAN+rVV10 gave after the learned potential's quench.", "known_error": "It was 4% from the measured density (root mean square) in 45 oxide glasses and dense films.", "g_per_cm3": 6.27}, "thermal_conductivity": {"method": "Calculated by the harmonic theory of Allen and Feldman, in r²SCAN+rVV10 without spin, by our plane-wave PAW DFT code. That relaxed the cell's atoms again at its volume, to 0.003 eV/Å, and found its force constants by perturbation theory, at 500 eV and Γ. They were interpolated to 4×4×4 wavevectors, with the long-ranged forces of the Born charges. A mode's diffusivity sums its couplings to the others by the heat flux, and we gave that sum's delta function a Gaussian's standard deviation of 0.94 meV, which is four spacings of the lower half of the modes. The modes have Bose–Einstein statistics, and the structure is frozen at every temperature. Anharmonicity, the long free paths of sound waves, any electrons' heat and a film's interfaces are left out.", "known_error": "It usually reads low, and it failed its check on films. For about 55 bulk oxide glasses at room temperature, it gave a median 0.8 of the measured value, and 0.65 to 1.1 for eight in ten. About a quarter of those were measured as diffusivities, which we multiplied by our own heat capacities. For 19 oxide and nitride films the median was 0.8 too, but that range was 0.5 to 1.6, and it predicted the changes between one laboratory's films no better than assuming none. In–Zn and In–Ga–Zn oxides read 0.45 to 0.75, and no oxide of Hf or Zr could be checked. Other temperatures are nearly unchecked, and the cold values can be much lower still, as Si₃N₄'s was at 100 K.", "cautions": ["Some of these results are doubtful; see the notes after them."], "at_300_k_w_per_m_k": 0.769, "along_x_y_and_z_at_300_k_w_per_m_k": [0.763, 0.82, 0.724], "by_temperature_w_per_m_k": {"100 K": 0.455, "150 K": 0.585, "200 K": 0.671, "250 K": 0.73, "300 K": 0.769, "400 K": 0.816, "500 K": 0.841, "600 K": 0.855}, "notes_on_the_results": {"cautions": ["In this cell, the Bragg reflections are near or over our limit for a glass, so there may be some crystalline order."]}}, "dielectric_response": {"method": "Perturbation theory in r²SCAN+rVV10 by our DFT code, on a shifted 2×2×2 mesh, with the ions' part from the harmonic modes at Γ. One soft mode can dominate that part in a cell.", "known_error": "These weren't themselves checked against measurements. In 356 oxide cells both constants were a median 2% above those of a method in VASP, whose static constant erred by about 25% against measured oxides. That one was 1.6 to 1.8 times too high for five of nine films with much La or Zr, and only 0.4 to 0.6 of the four highest measured constants, those of Nb₂O₅, SrTa₂O₆, LaLuO₃ and a bismuth borate.", "electronic_dielectric_constant": 4.46, "static_dielectric_constant": 14.6, "mean_born_charges_e": {"In": 3.2, "O": -2.13, "Zn": 2.12}}, "notes_on_the_results": {"remarks": ["2 of the 6 melts showed Bragg peaks at first, and ended amorphous only when cooled again, faster."]}, "run_times": ["r²SCAN+rVV10 relaxation, perturbation theory with a field and Allen–Feldman sums in our DFT code (97 atoms): 745 s on 16 vCPUs (AMD EPYC)."]}